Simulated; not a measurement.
{"material": "amorphous Ti₀.₆Si₀.₄O₂ on monolayer MoSe₂", "family": "amorphous insulators on monolayer channels", "design": {"channel": "MoSe2", "host": "Ti", "guest": "Si", "share": 0.4, "nitrogen": 0}, "what": "one cell of amorphous Ti₀.₆Si₀.₄O₂", "formula": "Ti21O70Si14", "method": "Quenched from the melt with the learned potential PET-MAD, which also gave the vibrations, and relaxed with its cell in r²SCAN (our DFT code). The gap with vibrations is from one snapshot, so its difference from the gap at rest is noisy. A gap is at Γ. It passes over one filled level for every 20 anions, and up to as many empty ones that are spread over fewer than ten atoms. The optical permittivity is from r²SCAN in VASP.", "check_against_measurements": {"summary": "This method failed its check, against 20 barriers for holes by photoemission on MoS₂ and WS₂ of one or more layers. A change of insulator was 1.31 eV off (root mean square), where 0.5 was allowed and predicting no change gives 1.28. The values were 1.0 eV off, and the worst, one each of TiO₂ and ZnO, 2.5 eV. Three changes of channel on silica were 0.95 eV off, against 0.57. Six conduction edges by internal photoemission were from 0.4 eV too low to 1.4 eV too high. These figures are from before hydrogen was tethered to the anions in the melt. The channel's gap, which the barrier for electrons subtracts, is unchecked, as are the density, the permittivity and the bonds.", "properties": {}}, "caveats": ["By our own rule, a cell is partly crystallised if its cations' strongest Bragg peak is over half a perfect crystal's. Glassy ones have 0.15 to 0.4 of it, and some lie between.", "The hybrid's gaps of these glasses can miss those of real films by about 2 eV either way. Silica's is 9.9 eV against a measured 8.9 (Afanas'ev and Stesmans, 2000)."], "quench_ps": 13.8, "partly_crystallised": false, "density_g_cm3": 2.877, "optical_permittivity_zz": 3.522, "gap_ev": {"r2scan": 3.661, "hse06": 4.931, "dielectric_dependent_pbe0": 6.05, "dielectric_dependent_pbe0_with_vibrations": 5.577}, "cations": {"Si": {"anions_around": 4.0, "median_bond_angstrom": 1.624}, "Ti": {"anions_around": 5.095, "median_bond_angstrom": 1.866}}, "largest_force_left_ev_angstrom": 0.05, "structure_from_learned_potential": {"lattice_angstrom": [[11.425, 0.0, 0.0], [0.0, 11.425, 0.0], [0.0, 0.0, 11.425]], "sites_fractional": [["O", 0.6398, 0.3889, 0.5644], ["O", 0.2786, 0.1608, 0.6188], ["O", 0.6568, 0.738, 0.7787], ["O", 0.1533, 0.6199, 0.0322], ["O", 0.6948, 0.6286, 0.5525], ["O", 0.871, 0.3761, 0.3904], ["O", 0.6267, 0.7371, 0.0738], ["Ti", 0.9043, 0.2484, 0.2998], ["Ti", 0.642, 0.8138, 0.9391], ["O", 0.3992, 0.1246, 0.8552], ["Ti", 0.9656, 0.5191, 0.7842], ["O", 0.023, 0.9414, 0.2722], ["O", 0.3733, 0.7722, 0.0233], ["Ti", 0.73, 0.6064, 0.3846], ["Ti", 0.9571, 0.5713, 0.2781], ["O", 0.2703, 0.4343, 0.739], ["Si", 0.9783, 0.1542, 0.5305], ["O", 0.3148, 0.1416, 0.3832], ["O", 0.9911, 0.2233, 0.0141], ["O", 0.6389, 0.476, 0.3543], ["Si", 0.9181, 0.9703, 0.1814], ["Si", 0.3516, 0.8144, 0.8894], ["Ti", 0.7947, 0.0798, 0.7347], ["O", 0.0199, 0.7091, 0.2381], ["O", 0.7893, 0.3008, 0.1707], ["O", 0.2123, 0.8226, 0.2046], ["Ti", 0.4047, 0.252, 0.3039], ["O", 0.8071, 0.5405, 0.8596], ["O", 0.6105, 0.9607, 0.9916], ["O", 0.0345, 0.4462, 0.9146], ["Si", 0.8975, 0.9323, 0.9308], ["O", 0.6505, 0.1833, 0.0427], ["O", 0.0673, 0.4803, 0.6496], ["O", 0.3335, 0.5861, 0.1908], ["Ti", 0.8362, 0.2041, 0.0305], ["O", 0.5343, 0.1816, 0.2303], ["Si", 0.2433, 0.0912, 0.4968], ["O", 0.2702, 0.3608, 0.2697], ["O", 0.3086, 0.6872, 0.5634], ["Si", 0.0946, 0.8199, 0.2838], ["O", 0.7996, 0.8328, 0.9401], ["O", 0.2088, 0.1455, 0.9761], ["O", 0.4739, 0.3265, 0.4195], ["Ti", 0.9463, 0.4541, 0.5155], ["Ti", 0.4148, 0.1345, 0.6999], ["Si", 0.555, 0.4357, 0.4604], ["Si", 0.4429, 0.6468, 0.5849], ["O", 0.7053, 0.9572, 0.7044], ["O", 0.2089, 0.3407, 0.4909], ["O", 0.9987, 0.2911, 0.5677], ["Ti", 0.6658, 0.8159, 0.2109], ["O", 0.5676, 0.9396, 0.2201], ["Ti", 0.5648, 0.8691, 0.6926], ["Ti", 0.7575, 0.643, 0.6895], ["O", 0.0775, 0.4831, 0.3824], ["O", 0.383, 0.5015, 0.963], ["O", 0.8085, 0.8849, 0.2059], ["O", 0.8072, 0.5986, 0.2421], ["O", 0.8782, 0.1067, 0.1812], ["O", 0.6481, 0.736, 0.3444], ["O", 0.4811, 0.845, 0.836], ["O", 0.8886, 0.1458, 0.4201], ["Ti", 0.2642, 0.7046, 0.1137], ["Si", 0.0893, 0.4936, 0.0392], ["O", 0.0161, 0.6631, 0.8094], ["O", 0.8107, 0.3152, 0.9192], ["O", 0.7154, 0.2113, 0.7017], ["O", 0.4858, 0.0043, 0.652], ["O", 0.4716, 0.5452, 0.4918], ["O", 0.1025, 0.8145, 0.6557], ["Si", 0.6243, 0.3195, 0.6857], ["Ti", 0.2125, 0.8125, 0.5442], ["O", 0.494, 0.2673, 0.6815], ["O", 0.2899, 0.7054, 0.8236], ["O", 0.102, 0.0966, 0.4919], ["O", 0.8587, 0.4986, 0.6534], ["O", 0.8726, 0.7522, 0.6669], ["O", 0.8398, 0.0639, 0.9006], ["Ti", 0.3422, 0.4492, 0.1117], ["O", 0.465, 0.3674, 0.1633], ["O", 0.2761, 0.935, 0.8962], ["Ti", 0.5476, 0.0511, 0.11], ["O", 0.0618, 0.2707, 0.3036], ["Ti", 0.164, 0.3494, 0.6481], ["O", 0.92, 0.0829, 0.6393], ["O", 0.9699, 0.9444, 0.0504], ["O", 0.8953, 0.5928, 0.4413], ["O", 0.5144, 0.7709, 0.5809], ["O", 0.0024, 0.4823, 0.1472], ["Ti", 0.6281, 0.3116, 0.1335], ["Si", 0.3178, 0.0607, 0.9516], ["Ti", 0.1192, 0.2693, 0.9361], ["Si", 0.1567, 0.3647, 0.3598], ["O", 0.3936, 0.0492, 0.0706], ["Si", 0.9919, 0.7851, 0.736], ["O", 0.6369, 0.4087, 0.7942], ["O", 0.1273, 0.792, 0.4168], ["O", 0.1926, 0.3896, 0.0444], ["O", 0.6496, 0.4304, 0.0239], ["O", 0.1122, 0.2625, 0.7799], ["Si", 0.7257, 0.4293, 0.9035], ["O", 0.4622, 0.5862, 0.7136], ["Ti", 0.3462, 0.5508, 0.8147], ["O", 0.278, 0.9546, 0.5187], ["O", 0.9798, 0.8971, 0.822]]}, "structure_after_r2scan": {"lattice_angstrom": [[11.76, -0.05, 0.3], [-0.05, 11.281, -0.301], [0.3, -0.301, 10.973]], "sites_fractional": [["O", 0.632, 0.393, 0.5502], ["O", 0.2833, 0.1583, 0.6161], ["O", 0.6913, 0.7545, 0.7224], ["O", 0.1703, 0.6184, 0.042], ["O", 0.7166, 0.6859, 0.4752], ["O", 0.8728, 0.3858, 0.4023], ["O", 0.6482, 0.7183, 0.0139], ["Ti", 0.9014, 0.2449, 0.3143], ["Ti", 0.6738, 0.815, 0.898], ["O", 0.3804, 0.1455, 0.8621], ["Ti", 0.9501, 0.5369, 0.8068], ["O", 0.0003, 0.9308, 0.2914], ["O", 0.3868, 0.778, 0.0375], ["Ti", 0.6707, 0.6068, 0.3368], ["Ti", 0.9498, 0.5628, 0.2913], ["O", 0.258, 0.4437, 0.7359], ["Si", 0.9701, 0.156, 0.5532], ["O", 0.2933, 0.1373, 0.3734], ["O", 0.9792, 0.2418, 0.0191], ["O", 0.6236, 0.4261, 0.3149], ["Si", 0.909, 0.9567, 0.1905], ["Si", 0.3748, 0.8125, 0.8973], ["Ti", 0.7804, 0.1164, 0.7693], ["O", 0.0038, 0.7024, 0.242], ["O", 0.7928, 0.297, 0.1872], ["O", 0.1993, 0.817, 0.2205], ["Ti", 0.3851, 0.2522, 0.307], ["O", 0.8224, 0.5005, 0.9032], ["O", 0.6273, 0.9383, 0.0214], ["O", 0.0461, 0.4623, 0.9094], ["Si", 0.9172, 0.9353, 0.9299], ["O", 0.6572, 0.1693, 0.0728], ["O", 0.052, 0.4893, 0.6652], ["O", 0.3393, 0.5808, 0.1966], ["Ti", 0.8323, 0.1949, 0.0504], ["O", 0.5268, 0.1855, 0.2569], ["Si", 0.2315, 0.0863, 0.4979], ["O", 0.2596, 0.3571, 0.267], ["O", 0.3251, 0.677, 0.523], ["Si", 0.0766, 0.8122, 0.2966], ["O", 0.8248, 0.8316, 0.9134], ["O", 0.1966, 0.127, 0.9998], ["O", 0.4381, 0.3388, 0.4356], ["Ti", 0.9454, 0.4685, 0.5301], ["Ti", 0.411, 0.1471, 0.7003], ["Si", 0.5488, 0.422, 0.444], ["Si", 0.4526, 0.6513, 0.5619], ["O", 0.6903, 0.984, 0.7579], ["O", 0.1932, 0.335, 0.4958], ["O", 0.9884, 0.2963, 0.5908], ["Ti", 0.6517, 0.829, 0.1579], ["O", 0.5607, 0.9449, 0.2392], ["Ti", 0.5719, 0.8871, 0.6856], ["Ti", 0.8025, 0.6868, 0.6073], ["O", 0.0749, 0.4826, 0.3892], ["O", 0.3915, 0.4895, 0.9545], ["O", 0.7945, 0.8756, 0.2008], ["O", 0.8024, 0.5763, 0.2538], ["O", 0.8754, 0.0972, 0.1907], ["O", 0.5991, 0.7086, 0.2545], ["O", 0.5021, 0.841, 0.8334], ["O", 0.8868, 0.1458, 0.4387], ["Ti", 0.2756, 0.7037, 0.1269], ["Si", 0.0985, 0.4947, 0.0394], ["O", 0.9933, 0.6874, 0.8219], ["O", 0.7825, 0.2656, 0.8958], ["O", 0.7012, 0.2136, 0.6759], ["O", 0.4912, 0.0168, 0.65], ["O", 0.5178, 0.5647, 0.4533], ["O", 0.1442, 0.7931, 0.6755], ["Si", 0.6182, 0.3266, 0.6779], ["Ti", 0.2209, 0.799, 0.5318], ["O", 0.4867, 0.2851, 0.6885], ["O", 0.316, 0.7002, 0.8277], ["O", 0.0933, 0.0951, 0.5142], ["O", 0.8456, 0.5382, 0.6649], ["O", 0.9174, 0.7945, 0.6367], ["O", 0.849, 0.0607, 0.9256], ["Ti", 0.3428, 0.441, 0.1058], ["O", 0.4515, 0.3463, 0.155], ["O", 0.2995, 0.9319, 0.8986], ["Ti", 0.546, 0.0526, 0.1288], ["O", 0.0551, 0.2632, 0.3057], ["Ti", 0.1455, 0.3549, 0.6587], ["O", 0.9052, 0.0936, 0.6686], ["O", 0.9755, 0.9289, 0.0585], ["O", 0.9197, 0.6097, 0.4668], ["O", 0.5141, 0.7795, 0.5754], ["O", 0.012, 0.4778, 0.1536], ["Ti", 0.6237, 0.3121, 0.1654], ["Si", 0.3175, 0.064, 0.963], ["Ti", 0.1193, 0.2527, 0.9485], ["Si", 0.1465, 0.3603, 0.3617], ["O", 0.3995, 0.0598, 0.0767], ["Si", 0.016, 0.7998, 0.7342], ["O", 0.6437, 0.4137, 0.7948], ["O", 0.1057, 0.7835, 0.4334], ["O", 0.1949, 0.385, 0.0373], ["O", 0.6501, 0.4061, 0.0376], ["O", 0.1209, 0.2508, 0.7867], ["Si", 0.7247, 0.4001, 0.9082], ["O", 0.4626, 0.5717, 0.68], ["Ti", 0.3574, 0.5426, 0.8043], ["O", 0.2692, 0.9486, 0.5051], ["O", 0.0127, 0.9212, 0.8201]]}, "run_times": ["r²SCAN and HSE06 on the channel in our DFT code, 2 runs (3 to 12 atoms): 10 to 58 s each on 16 vCPUs (AMD EPYC).", "melt, quench and vibrations of the glass with PET-MAD, 6 runs (105 atoms): 3,016 to 3,149 s each on 4 vCPUs (AMD EPYC).", "r²SCAN relaxation of the glass in our DFT code, 6 runs (105 atoms): 225 to 812 s each on 16 vCPUs (AMD EPYC, Intel Xeon).", "levels of the glass in our DFT code, once with HSE06 and twice with dielectric-dependent PBE0, 6 runs (105 atoms): 251 to 456 s each on 16 vCPUs (AMD EPYC, Intel Xeon).", "melt and quench of the film with PET-MAD, 16 runs (141 atoms): 1,020 to 3,281 s each on 4 vCPUs (AMD EPYC, Intel Xeon).", "relaxation of the sheet on the film with PET-MAD and D3, 16 runs (177 atoms): 425 to 999 s each on 4 vCPUs (AMD EPYC).", "r²SCAN+rVV10 relaxation of the stack in our DFT code, 16 runs (177 atoms): 89 to 363 s each on 16 vCPUs (AMD EPYC, Intel Xeon)."]}